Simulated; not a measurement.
{"formula": "Mg2Pt5Sn", "space_group": "Pbam", "property": "plasma frequency and Fermi velocity", "method": {"name": "r²SCAN", "program": "The DFT code and BoltzTraP2 26.3.1", "known_error": "In our tests on 28 metals, its plasma frequencies missed the measured ones by 13% in the median and were mostly too high, most of all in the magnets Fe and FeSn, at 1.7 and 2.6 times the measured."}, "notes": ["BoltzTraP2 interpolated the bands from 368 irreducible k-points. The sums over the Fermi surface are at 300 K, without spin–orbit coupling. The plasma frequency is Drude's, unscreened. All electrons are taken to have one mean free path λ, which isn't calculated. Correlations that make electrons heavier are left out."], "structure": {"cell": {"a": 5.607, "b": 11.052, "c": 4.087}, "sites": [["Mg", "4g", 0.197, 0.1399, 0], ["Pt", "2b", 0, 0, 0.5], ["Pt", "4g", 0.2192, 0.3841, 0], ["Pt", "4h", 0.0435, 0.7462, 0.5], ["Sn", "2d", 0, 0.5, 0.5]], "relaxed_in": "r²SCAN", "starting_structure": "a calculated one from the Alexandria database"}, "values": {"plasma_frequency_eV": 2.67, "rms_fermi_velocity_1e5_m_per_s": 5.86, "resistivity_times_mean_free_path_1e-16_ohm_m2": 42.4, "lowest_plasma_frequency_eV": 2.59, "highest_plasma_frequency_eV": 2.79, "resistivity_times_mean_free_path_along_best_axis_1e-16_ohm_m2": 39.3, "resistivity_times_mean_free_path_along_worst_axis_1e-16_ohm_m2": 45.0}, "ground_state": {"method": "r²SCAN", "program": "dft", "energy_above_hull_meV_per_atom": 0, "magnetic_order": "none"}, "notes_on_the_results": {"notes": ["The plasma frequency is 2.79 eV along b, 2.63 along c and 2.59 along a, with a root mean square of 2.67. On their own k-mesh, these sums have 0.13 states per eV and atom at the Fermi level.", "The resistivity times λ is 39.3 × 10⁻¹⁶ Ω m² along b, 43.3 along c and 45.0 along a, with a harmonic mean of 42.4."]}, "run_times": {"this_property": ["r²SCAN single point with band energies, 5 runs (16 atoms, 180 k-points): from 15 s (bands at 64 k-points) to 34 s (bands at 320 k-points) on 16 vCPUs (AMD EPYC), summing to 2.2 min.", "BoltzTraP2, band interpolation and Boltzmann transport, 3 runs (16 atoms): from 3 s (5 bands, 64 irreducible k-points) to 5 s (6 bands, 368 irreducible k-points) on 4 vCPUs (AMD EPYC), summing to 12 s.", "Together these used 36 vCPU-minutes."]}}